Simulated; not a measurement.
{"reaction": "Ti(NH2)(NMe2)3 → Ti(NMe2)3 + NH2", "what": "Loss of NH2 from amidotris(dimethylamido)titanium as a radical, in the gas", "ligands": {"NH2": "amido", "NMe2": "dimethylamido"}, "about": "Each species is calculated as one uncharged molecule in vacuum, in its lowest form found, whatever its form in a real solid, liquid or vapour. Molecules are chosen to fill series, and some have never been made.", "series": ["Loss of NH2 from M(NH2)(NMe2)3 as a radical, in the gas", "Loss of X from Ti(NMe2)3X as a radical, in the gas", "Loss of NH2 from Ti(NH2)Z3 as a radical, in the gas", "Loss of NH2 from Ti(NH2)ₙ(NMe2)₄₋ₙ as a radical, in the gas"], "method": {"program": "The DFT code, in Gaussian basis sets, with all electrons and scalar relativity (X2C).", "structures": "Shapes, conformers and spins were searched with the learned potential OrbMol-v2. The lowest few of each spin were then relaxed in PBE0-D3(BJ), which also gave the harmonic vibrations. That used x2c-TZVPPall on C and H, and the energies' basis on other atoms.", "energies": "Single points on those structures, each with a search for lower electronic states, in x2c-TZVPPall (quadruple zeta from K on) with added diffuse functions, and with no counterpoise correction. Open shells are unrestricted, and so is a singlet where that lowers it. Each species has the spin that is lowest in ωB97M-V, which is the main method. ωB97M(2) is a double hybrid. Its second-order term can fail badly for a partly filled d shell, above all in the first row.", "CCSD(T)": "On restricted Hartree–Fock orbitals, in x2c-TZVPPall, plus MP2's change on going to x2c-QZVPPall with added diffuse functions. Hf to Hg instead have cc-pwCVTZ-PP and cc-pwCVQZ-PP, with core potentials. The valence is correlated, with any shells just under it, and the rest is frozen. It isn't extrapolated to a complete basis.", "thermal_terms": "An ideal gas at 1 bar, of rigid rotors with PBE0-D3(BJ)'s unscaled harmonic vibrations. The entropy of modes under about 100 cm⁻¹ is damped by Grimme's formula. Only one conformer counts, so entropies and free energies of floppy molecules are rough. All the methods share these terms, and the spin–orbit shift.", "charges_and_bond_orders": "Intrinsic charges and spin populations come from the DFT code's own form of intrinsic atomic orbitals, and bond orders are Wiberg–Mayer indices in similar orbitals.", "spin_orbit_coupling": "Only degenerate radicals' first-order lowering is counted, from their PBE0 orbitals, or for a free atom from the DFT code's built-in PBE atom."}, "check_against_measurements": "This reaction counts as unchecked, as the check had too few cases like it. On 30 measured transition metals' bond enthalpies (nearly all to F, Cl or methyl, and none of them to Zr or Hf), ωB97M-V is off by a mean of 18 kJ/mol (4.8%), and passes the marks that were set beforehand.", "check_of_the_search": "Of 139 random reactions that were searched again, with 2.5 times the effort and other random starts, 0 of 263 species and 2 of 32 saddles came out over 4 kJ/mol lower. The largest fall in a barrier was 41 kJ/mol (13%). The reaction enthalpies moved by a mean of 0.1 kJ/mol (0.04%). That leaves out 1 whose repeat hadn't ended.", "products_less_reactants": {"enthalpy_at_298_K_kJ_per_mol": {"ωB97M-V": 365.7, "PBE0-D3(BJ)": 363.9, "r²SCAN-D4": 374.7, "ωB97M(2)": 385.5, "CCSD(T)": 388.2}, "agreement": "The 5 values agree on its sign. They span 24 kJ/mol, or 7% of ωB97M-V's.", "its_parts_kJ_per_mol": {"ωB97M-V electronic energy": 377.3, "spin–orbit shift": 0.0, "PBE0-D3(BJ) zero-point energy": -15.1, "heating to 298 K": 3.6}, "PBE0-D3(BJ)_entropy_at_298_K_J_per_mol_K": 148, "ωB97M-V_Gibbs_energy_at_1_bar_kJ_per_mol": {"298 K": 322, "500 K": 292, "700 K": 263}, "D3(BJ)_dispersion's_part_of_PBE0's_value_kJ_per_mol": 12.7}, "the_broken_bond_in_PBE0-D3(BJ)": {"ligand": "NH2", "distances_Å": {"Ti–N": 1.921}, "bond_order": 0.94, "relaxed_force_constant_N_per_m": 284, "ligand's_intrinsic_charge_e": -0.41, "ligand's_Bader_charge_e": -0.59, "electronic_energy_to_part_the_unrelaxed_fragments_kJ_per_mol": 410, "their_relaxation_afterwards_kJ_per_mol": {"the rest": -32, "the ligand": -2}}, "ceilings_on_the_rate": {"method": "A rough ceiling, as no path was searched: the equilibrium constant, times the rate at which the two products would rejoin if every collision of hard spheres 5 Å across did so, and at most kT/h. A barrier to rejoining, a change of spin or the need to line up makes the real rate lower, perhaps by powers of ten. It's the forward rate alone, in the high-pressure limit, so a small molecule at a reactor's pressure can be far slower, and a surface far faster. The rates aren't checked against measurements, and an error of 10 kJ/mol changes one 8-fold at 300 °C. The methods share their entropies, whose error can be tenfold too, and isn't in the spread.", "200 °C": {"log10_of_the_rate_per_s": {"ωB97M-V": -22.6, "PBE0-D3(BJ)": -22.4, "r²SCAN-D4": -23.6, "ωB97M(2)": -24.8, "CCSD(T)": -25.1}, "spread_across_methods_in_powers_of_ten": 2.7, "in_ωB97M-V": {"set_by": "the products' parting", "ΔH_kJ_per_mol": 364, "log10_of_the_prefactor_of_exp(−ΔH/RT)_per_s": 17.6}}, "300 °C": {"log10_of_the_rate_per_s": {"ωB97M-V": -15.7, "PBE0-D3(BJ)": -15.5, "r²SCAN-D4": -16.5, "ωB97M(2)": -17.5, "CCSD(T)": -17.7}, "spread_across_methods_in_powers_of_ten": 2.2, "in_ωB97M-V": {"set_by": "the products' parting", "ΔH_kJ_per_mol": 363, "log10_of_the_prefactor_of_exp(−ΔH/RT)_per_s": 17.4}}, "400 °C": {"log10_of_the_rate_per_s": {"ωB97M-V": -10.8, "PBE0-D3(BJ)": -10.6, "r²SCAN-D4": -11.5, "ωB97M(2)": -12.3, "CCSD(T)": -12.5}, "spread_across_methods_in_powers_of_ten": 1.9, "in_ωB97M-V": {"set_by": "the products' parting", "ΔH_kJ_per_mol": 362, "log10_of_the_prefactor_of_exp(−ΔH/RT)_per_s": 17.3}}}, "species": [{"species": "Ti(NH2)(NMe2)3", "name": "amidotris(dimethylamido)titanium", "formula": "C6H20N4Ti", "spin": "singlet", "starts_relaxed": {"by the learned potential": 32, "by DFT, until clearly higher": 2}, "in_PBE0-D3(BJ)": {"bonds_to_the_centre": [{"ligand": "NH2", "count": 1, "distances_Å": {"Ti–N": 1.921}, "bond_order": 0.94, "relaxed_force_constant_N_per_m": 284, "ligand's_intrinsic_charge_e": -0.41}, {"ligand": "NMe2", "count": 3, "distances_Å": {"Ti–N": 1.893}, "bond_order": 0.97, "relaxed_force_constant_N_per_m": 288, "ligand's_intrinsic_charge_e": -0.32}], "angles_degrees": {"N–Ti–N": [107, 108, 109, 110, 111, 113]}, "centre's_charge_e": {"intrinsic": 1.34, "Bader": 2.13}, "dipole_moment_D": 0.4, "highest_filled_level_eV": -5.87, "orbital_gap_eV": 5.51, "zero_point_energy_kJ_per_mol": 706.4, "entropy_at_298_K_J_per_mol_K": 564, "strongest_harmonic_infrared_bands_[cm⁻¹,km/mol]": [[385, 140], [673, 156], [991, 393], [2967, 659], [3000, 188]], "atoms_Å": "Ti 0.000 0.000 0.000; N -1.073 -0.536 1.501; H -1.841 -1.190 1.449; H -0.921 -0.291 2.469; C 2.997 -0.545 -0.139; N 1.844 0.104 0.417; C 2.149 0.953 1.539; H 3.734 0.186 -0.502; H 3.507 -1.177 0.603; H 2.710 -1.176 -0.981; H 1.244 1.448 1.911; H 2.583 0.391 2.378; H 2.858 1.748 1.267; C -0.748 -1.048 -2.751; N -0.274 -1.226 -1.406; C 0.036 -2.598 -1.088; H -0.971 0.002 -2.935; H 0.000 -1.375 -3.488; H -1.661 -1.633 -2.938; H 0.825 -2.999 -1.740; H 0.385 -2.688 -0.054; H -0.844 -3.249 -1.195; C -1.911 2.135 -0.619; N -0.536 1.703 -0.651; C 0.338 2.715 -1.183; H -2.286 2.356 -1.629; H -2.548 1.365 -0.182; H -2.033 3.049 -0.020; H 1.373 2.371 -1.175; H 0.282 3.647 -0.600; H 0.075 2.970 -2.220"}}, {"species": "Ti(NMe2)3", "name": "tris(dimethylamido)titanium", "formula": "C6H18N3Ti", "spin": "doublet", "⟨S²⟩_in_ωB97M-V": 0.754, "starts_relaxed": {"by the learned potential": 32, "by DFT, until clearly higher": 1}, "in_PBE0-D3(BJ)": {"bonds_to_the_centre": [{"ligand": "NMe2", "count": 3, "distances_Å": {"Ti–N": 1.912}, "bond_order": 0.94, "relaxed_force_constant_N_per_m": 294, "ligand's_intrinsic_charge_e": -0.37}], "angles_degrees": {"N–Ti–N": [120]}, "centre's_charge_e": {"intrinsic": 1.12, "Bader": 1.73}, "centre's_intrinsic_spin_population": 1.11, "dipole_moment_D": 0.0, "highest_filled_level_eV": -4.65, "orbital_gap_eV": 4.0, "zero_point_energy_kJ_per_mol": 640.9, "entropy_at_298_K_J_per_mol_K": 517, "strongest_harmonic_infrared_bands_[cm⁻¹,km/mol]": [[599, 210], [991, 456], [1292, 172], [2966, 762], [3002, 274]], "atoms_Å": "Ti 0.000 0.000 0.000; C 2.470 1.646 0.042; N 1.031 1.610 0.056; C 0.455 2.928 0.118; H 2.889 0.636 0.031; H 2.859 2.181 -0.837; H 2.869 2.151 0.934; H 0.750 3.463 1.033; H -0.637 2.882 0.096; H 0.770 3.545 -0.736; C -2.789 -0.985 0.243; N -1.807 -0.005 0.630; C -2.342 0.972 1.542; H -2.372 -1.697 -0.473; H -3.659 -0.514 -0.237; H -3.162 -1.555 1.107; H -2.731 0.500 2.455; H -1.574 1.685 1.849; H -3.170 1.542 1.092; C 1.922 -1.640 -1.560; N 0.781 -1.607 -0.683; C 0.298 -2.927 -0.370; H 1.687 -2.147 -2.507; H 2.773 -2.170 -1.108; H 2.254 -0.629 -1.811; H -0.545 -2.882 0.324; H -0.036 -3.466 -1.269; H 1.077 -3.539 0.106"}}, {"species": "NH2", "name": "aminyl radical", "formula": "H2N", "smiles": "[NH2]", "spin": "doublet", "⟨S²⟩_in_ωB97M-V": 0.753}], "run_times": ["search over shapes, conformers and spins, with the learned potential OrbMol-v2, 3 runs (3 to 31 atoms): 13 to 570 s each on 4 vCPUs (AMD EPYC).", "PBE0-D3(BJ) relaxations and vibrations, in the DFT code, 2 runs (28 to 31 atoms): 239 to 309 s each on 16 vCPUs (AMD EPYC).", "single points in four functionals, with PBE0's charges and bond orders, in the DFT code, 2 runs (28 to 31 atoms): 118 to 211 s each on 16 vCPUs (AMD EPYC).", "PBE0-D3(BJ) relaxations and vibrations, in the DFT code (3 atoms): 11 s on 4 vCPUs (AMD EPYC).", "single points in four functionals, with PBE0's charges and bond orders, in the DFT code (3 atoms): 13 s on 4 vCPUs (AMD EPYC).", "CCSD(T) in a triple-zeta basis, and MP2 in a quadruple-zeta one, in the DFT code, 2 runs (28 to 31 atoms): 62 to 116 s each on one H200.", "CCSD(T) in a triple-zeta basis, and MP2 in a quadruple-zeta one, in the DFT code (3 atoms): 6 s on 4 vCPUs (AMD EPYC).", "PBE0-D3(BJ) single points of the two unrelaxed fragments, in the DFT code (28 atoms): 26 s on 8 vCPUs (AMD EPYC)."]}